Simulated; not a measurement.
{"formula": "Sb4Te3", "space_group": "R-3m", "property": "dilute substitutional solute", "of": {"solute": "Mn"}, "method": {"name": "r²SCAN+rVV10 supercell, relaxed in a fixed cell and corrected for its strain", "program": "dft", "known_error": "In pure non-magnetic metals, plain r²SCAN missed 22 measured heats of solution by 0.13 eV on average and up to 0.5, 32 changes of volume by 0.6 Å³ and up to 3.8, with transition metals' the worst, and 18 bindings with a vacancy by 0.07 eV and up to 0.2, and all three heats at saturation were 0.3 to 0.7 eV too high; no compound was checked."}, "notes": ["One atom of Mn took the place of one of Sb or Te in a supercell of 98 atoms that repeats every 11.4 Å, and the atoms were relaxed in the fixed cell. Each of seven unlike sites was calculated.", "An element's sites are numbered in the order in which the structure lists them.", "The values leave out spin–orbit coupling."], "caution": "Some of these results are doubtful; see the notes after them.", "structure": {"cell": {"a": 4.302, "c": 84.315}, "sites": [["Sb", "6c", 0, 0, 0.0319], ["Sb", "6c", 0, 0, 0.2507], ["Sb", "6c", 0, 0, 0.3195], ["Sb", "6c", 0, 0, 0.4626], ["Te", "6c", 0, 0, 0.1058], ["Te", "6c", 0, 0, 0.1841], ["Te", "6c", 0, 0, 0.3958]], "relaxed_in": "r²SCAN+rVV10", "starting_structure": "a measured one from the Crystallography Open Database"}, "values": {"replaces": "Sb", "site": ["Sb", "6c", 0, 0, 0.2507], "heat_of_solution_from_its_element_eV": -1.02, "chemical_potential_of_the_replaced_atom_for_that_heat_from_its_element_eV": 0.0, "heat_of_solution_at_saturation_eV": -0.1, "change_of_volume_Å3_per_solute_atom": -13.9, "solute_moment_μB": 4.4}, "ground_state": {"method": "r²SCAN+rVV10", "program": "dft", "energy_above_hull_meV_per_atom": 2, "magnetic_order": "none"}, "notes_on_the_results": {"notes": ["Its heat of solution on Sb2 is −1.02 eV, counted from antiferromagnetic δ-Mn (space group Im-3m, lower in r²SCAN+rVV10 than its usual form), so dissolving it gives off heat. That is for the growth of the host that favours the solute most, with a chemical potential, counted from the element at 0 K, of 0.00 eV for Sb, in equilibrium with elemental Sb. The heat would be −0.99 eV on Sb4, 0.55 eV on Sb1, 0.89 eV on Sb3, 0.91 eV on Te2, 1.01 eV on Te3 and 1.72 eV on Te1, in the growth that favours each. At saturation the heat on Sb2 is −0.10 eV, with chemical potentials, counted from the elements at 0 K, of −0.92 eV for Mn and 0.00 eV for Sb, in equilibrium with elemental Sb, solid Sb₈Te₉ and solid MnTe from our own calculations. That heat depends on how stable solid MnTe really is, for which only a predicted structure was used. With little or no cost even then, it may dissolve far beyond the dilute limit, or form a compound that isn't listed.", "With the Mn on Sb2, relaxing moves the nearest atoms: 6 Te by 0.15 Å inwards on average. The Mn ends 0.11 Å off the site, and as nearest neighbours has 6 Te at 2.90 to 2.98 Å. By the cell's stress and the host's bulk modulus, each atom of Mn would shrink the crystal by 13.9 Å³, or 43% of a mean atom's volume. The Mn has a moment of 4.43 μB. A real solute's may fluctuate or be screened, which this calculation can't show, and its size and heat depend on it. The cell has a net moment of 4.95 μB, along the solute's.", "On Sb4 the Mn would change the volume by −14.3 Å³, has a moment of 4.43 μB, and has 6 Te at 2.89 to 3.01 Å. On Sb1 it would change the volume by −18.1 Å³, has a moment of 4.36 μB, and has 3 Sb at 2.86 Å and 3 Te at 3.09 to 3.15 Å. On Sb3 it would change the volume by −18.0 Å³, has a moment of 4.30 μB, and has 6 Sb at 2.80 to 3.22 Å. On Te2 it would change the volume by −19.6 Å³, ends 0.82 Å off the site, has a moment of 4.30 μB, and has 3 Sb at 2.97 Å and 3 Te at 2.98 to 3.03 Å.", "No site between the atoms was calculated. Each cell was relaxed again after the Mn had been pushed 0.3 Å off its place, so that no symmetry could hold it. That gained no more than 0.02 eV. A lower form may still have been missed. Zero-point motion and the entropy of vibrations are left out.", "Only the neutral solute was calculated. The host's bands only touch or overlap slightly, so the real crystal may have a gap, and a charged solute may then cost less.", "The remaining notes are on the crystal's structure and ground state.", "The ground state's bands, in r²SCAN+rVV10, touch or overlap only slightly, and that functional can close a real gap."]}, "run_times": {"this_property": ["Choice of a supercell: 2 s on 16 vCPUs (AMD EPYC).", "r²SCAN+rVV10 single point (14 atoms, 168 k-points): 2.4 min on 4 vCPUs (Intel Xeon 6975P-C).", "r²SCAN+rVV10 single point, 16 runs: from 25 s (14 atoms, 168 k-points) to 10 min (98 atoms, 24 k-points, spin-polarised) on 16 vCPUs (AMD EPYC), summing to 83 min.", "r²SCAN+rVV10 relaxation in a fixed cell, 28 runs (98 atoms, 4 k-points): from 1.9 min (5 steps) to 9.7 min (25 steps) on 16 vCPUs (AMD EPYC), summing to 2.0 h.", "Together these used 54 vCPU-hours.", "Its runs, timed or not, include those on the perfect crystal, but not any shared ones behind its elements' energies and its competing phases."]}}